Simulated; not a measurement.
{"formula": "CsTlOsCl6", "space_group": "C2", "property": "band gap", "method": {"name": "HSE06, without phonons or spin–orbit coupling", "program": "dft", "known_error": "In our one test on a magnet of a 4d or 5d metal HSE06's gap was about 2 eV wider than the measured one, and in 44 magnetic insulators of 3d metals it missed by 0.7 eV on average."}, "notes": ["Whether the gap is direct is judged in the zone of the magnetic cell, which is twice as large as the crystal's primitive cell and folds its bands.", "Spin–orbit coupling, which is left out, may change this gap.", "The remaining notes are on the crystal's structure and ground state.", "The magnetic orders were compared without spin–orbit coupling, which is strong on Os, and can change which is lowest.", "r²SCAN+rVV10 can choose the wrong magnetic order, or give one to a crystal that really has none."], "caution": "The crystal's structure or ground state is in some doubt; see the notes after the results.", "values": {"band_gap_eV": 1.42, "gap_type": "indirect, but nearly direct", "least_direct_gap_eV": 1.45, "band_gap_with_spin_orbit_eV": null}, "structure": {"cell": {"a": 6.867, "b": 13.679, "c": 6.578, "beta": 94.08}, "sites": [["Cs", "2a", 0, 0, 0], ["Tl", "2b", 0, 0.3512, 0.5], ["Os", "2b", 0, 0.6711, 0.5], ["Cl", "4c", 0.1018, 0.5507, 0.2801], ["Cl", "4c", 0.1041, 0.7915, 0.28], ["Cl", "4c", 0.1927, 0.1728, 0.3189]], "relaxed_in": "r²SCAN+rVV10", "starting_structure": "a calculated one from the Alexandria database"}, "ground_state": {"method": "r²SCAN+rVV10", "program": "dft", "energy_above_hull_meV_per_atom": 131, "band_gap_eV": 0.39, "band_gap_with_spin_orbit_eV": 0.34, "magnetic_order": "antiferromagnetic"}, "notes_on_the_results": {"notes": ["HSE06 with spin–orbit coupling isn't set up here for magnets. The change that the coupling makes in r²SCAN+rVV10 would leave a gap of 1.37 eV, but what it does to this partly filled shell there needn't hold in HSE06.", "The remaining notes are on the crystal's structure and ground state.", "The crystal's relaxation began in space group P312 with 9 atoms in the primitive cell, and didn't keep that symmetry."]}, "run_times": {"this_property": ["HSE06 single point with band energies (18 atoms, 12 k-points, bands at 5 k-points, spin-polarised): 97 s on 16 vCPUs (Intel Xeon)."]}}